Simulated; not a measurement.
{"fragment": "CH3CCH", "formula": "C3H4", "face": "CsCl-type RuSi(110)", "about": "Part of a network of reactions for the thermal atomic layer deposition of RuSi on itself. The slab was cut from the crystal at rev-vdW-DF2's lattice (a = 2.931 Å), and is 6.3 Å thick, with its lowest 50% of atoms held and Ru and Si outermost. In rev-vdW-DF2 it had the lowest surface energy of 8 endings of 5 low-index faces that aren't polar, each in its smallest cell, at chemical potentials midway between those of the film's equilibria with its two neighbouring solids. In rev-vdW-DF2's tests of this slab with Cl, CO and an adatom, a finer k-mesh than the energies' moved an energy of adsorption by up to 0.03 eV (1.5%), a wider cell (where the site was the same) by 0.02 eV (1.1%), and more held layers by 0.04 eV (2.2%), where the percentages are of those energies' mean size. The film is taken to be this form of the crystal, though it may grow in another, or be amorphous.", "method": "Plane-wave PAW DFT. rev-vdW-DF2 made the structures and vibrations, from starts that learned potentials proposed, and r²SCAN+rVV10, optB88-vdW and RPBE are single points on those structures. optB88-vdW is close kin to rev-vdW-DF2, so their agreement shows little, and RPBE has no dispersion, so it binds large fragments too weakly. A star marks what is adsorbed. Each fragment is alone in its cell on a clean face, where a film that grows is crowded and rough. Energies are electronic, with no zero-point energy unless they say so. The slab is Ru32Si32, with its lowest 32 atoms held, in a cell of 0.97 nm² by 22.5 Å, with a dipole correction. Its k-mesh is 2×2 shifted for structures and 3×3 for energies, which are extrapolated from a Gaussian smearing of 0.2 eV. Each energy had a search for lower electronic states. rev-vdW-DF2's also tested for a magnet, and the other methods have spin only where it found one. Free molecules and solids were relaxed in rev-vdW-DF2 too, in cells and meshes of their own, and each method has one cutoff for them and the slab. Atoms count as bonded within 1.22 times the sum of their covalent radii plus 0.1 Å, and hollows of different stacking aren't told apart. Wavenumbers are with the slab held still, so by the reduced mass the stretch of a bond to one of its atoms is too low, by up to about half where that atom is much the lighter.", "search": "The learned potential PET-MAD relaxed 112 starts, which were made by docking it at random sites. It then tried 64 changes to the lowest. Another learned potential relaxed 144 more starts. DFT relaxed 5 of the proposed structures.", "known_errors": ["Against 9 binding energies of H, O and small molecules on Ru, Rh and Ir, derived from measurements, the mean absolute error was 0.33 eV (29% of the mean size) in rev-vdW-DF2, 0.49 (43%) in r²SCAN+rVV10, 0.33 (29%) in optB88-vdW and 0.29 (25%) in RPBE. In rev-vdW-DF2, all of them were too strong. RPBE's error is mostly that of NH₃ and two alkanes, which it binds too weakly or not at all. In rev-vdW-DF2, 7 differences between them of over 0.2 eV (0.61 on average) were 25% off, and 100% had the right sign. So rev-vdW-DF2 missed our pass mark (0.2 eV and 25%, with differences under 50% off and 85% right in sign). Trends between faces are barely tested. No measured case had a halogen, a precursor or a large ligand, or was on Mo or a compound.", "A random 75 early fragments were searched again, about three times as hard and from another seed. In rev-vdW-DF2 that found a state over 0.1 eV lower (3% of a mean formation energy) in 6 of them, by at most 0.8 eV. The larger ones among them had had about 50 to 65 starts on PET-MAD, where later ones have 112."], "adsorption_energy_eV": {"reaction": "CH3CCH(g) → CH3CCH*", "rev-vdW-DF2": -1.78, "r²SCAN+rVV10": -1.89, "optB88-vdW": -1.69, "RPBE": -0.84, "range": "1.05 eV, 68% of their mean size (0.20 eV without RPBE)", "signs": "agree"}, "formation_energy_eV": {"reaction": "3 CH4(g) → CH3CCH* + 4 H2(g)", "rev-vdW-DF2": 3.05, "r²SCAN+rVV10": 3.41, "optB88-vdW": 3.08, "RPBE": 4.13, "range": "1.08 eV, 32% of their mean size (0.36 eV without RPBE)", "signs": "agree"}, "desorption": {"about": "Whole, by detailed balance with an ideal gas, assuming that every collision sticks with no barrier, on 15 sites a nm². It may react sooner. The adsorbate's atoms vibrate harmonically on a rigid slab, with imaginary modes and those under 50 cm⁻¹ raised to that, which understates the entropy of what is loosely bound.", "°C": [200, 300, 400], "rev-vdW-DF2_zero_point_change_on_adsorbing_eV": 0.07, "free_energy_of_adsorption_at_10_Pa_eV": {"rev-vdW-DF2": [-0.45, -0.18, 0.09], "r²SCAN+rVV10": [-0.56, -0.29, -0.02], "optB88-vdW": [-0.36, -0.09, 0.18], "RPBE": [0.49, 0.76, 1.03]}, "log10_rate_constant_per_s": {"rev-vdW-DF2": [-0.7, 2.5, 4.7], "r²SCAN+rVV10": [-1.9, 1.5, 3.8], "optB88-vdW": [0.3, 3.3, 5.4], "RPBE": [9.3, 10.8, 11.7], "range": [11.2, 9.3, 7.9], "range_without_RPBE": [2.2, 1.8, 1.6]}}, "in_rev-vdW-DF2": {"bonded": "C to 1 Ru and 1 Si; C to 2 Ru", "bonds_to_the_slab_Å": {"C1–Si(s)": [1.89], "C1–Ru(s)": [2.27], "C3–Ru(s)": [2.07, 2.41]}, "own_bonds_Å": {"C1–H2": 1.1, "C1–C3": 1.39, "C3–C4": 1.5, "C4–H5": 1.1, "C4–H6": 1.1, "C4–H7": 1.1}, "bader_charge_e": -0.92, "bader_charges_e": {"C1": -0.8, "H2": 0.04, "C3": -0.24, "C4": 0.03, "H5": 0.03, "H6": 0.01, "H7": 0.01}, "work_function_eV": {"clean": 5.14, "with_it": 4.65}, "d_band_centre_of_the_bonded_atoms_when_clean_eV": -1.33, "largest_move_of_a_slab_atom_Å": 0.26, "wavenumbers_cm-1": "88 162 180 257 311 392 419 640 804 930 978 1019 1137 1340 1351 1411 1426 2915 2972 2973 3003", "poses_and_their_eV_above_it_on_the_structures_mesh": [["C to 1 Ru and 1 Si; C to 2 Ru", 0.0], ["C to 2 Ru; C to 1 Ru and 1 Si", 0.03], ["C to 1 Ru and 1 Si (×2)", 0.05], ["C to 2 Ru and 1 Si (×2)", 0.11], ["C to 1 Ru and 1 Si (×2)", 0.35]], "structure_Å": "C1 0.00 0.00 1.57; H2 0.64 0.31 2.41; C3 -1.39 0.00 1.64; C4 -2.13 0.35 2.90; H5 -2.29 -0.58 3.47; H6 -3.11 0.79 2.72; H7 -1.53 1.03 3.53; Si(s) 0.66 -0.96 0.08; Ru(s) -0.55 1.49 -0.06; Ru(s) -2.23 -0.79 -0.08"}, "run_times": ["a search for a fragment's poses with the learned potential PET-MAD (71 atoms): 387 s on 16 vCPUs (AMD EPYC).", "relaxations with a learned potential, and not DFT (71 atoms): 12 s on one shared H100.", "rev-vdW-DF2 relaxation of a slab, 6 runs (64 to 71 atoms): 22 to 94 s each on 16 vCPUs (AMD EPYC).", "rev-vdW-DF2 single point on a slab, with a search for lower electronic states, 3 runs (64 to 71 atoms): 13 to 168 s each on 16 vCPUs (AMD EPYC).", "r²SCAN+rVV10 single point on a slab, with a search for lower electronic states, 2 runs (64 to 71 atoms): 57 to 126 s each on 16 vCPUs (AMD EPYC).", "optB88-vdW single point on a slab, with a search for lower electronic states, 2 runs (64 to 71 atoms): 25 to 46 s each on 16 vCPUs (AMD EPYC, Intel Xeon).", "RPBE single point on a slab, with a search for lower electronic states, 2 runs (64 to 71 atoms): 15 to 28 s each on 16 vCPUs (AMD EPYC).", "rev-vdW-DF2 force constants of an adsorbate by finite differences in the DFT code, 2 runs (71 atoms): 148 to 178 s each on 16 vCPUs (AMD EPYC)."]}